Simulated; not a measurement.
{"formula": "La3Sn", "space_group": "Pm-3m", "property": "Bader charges", "method": {"name": "r²SCAN, with Bader's analysis of the density", "program": "our DFT code", "known_error": "In our tests on over 100 crystals, our DFT code's and VASP's mean charges of an element differed by 0.01 e in the median, and by about 0.3 e at most, in perchlorates, where our DFT code's match a calculation with all the electrons."}, "notes": ["A Bader charge is not an oxidation state: in a salt it's usually smaller, and in an alloy it also counts how the atoms share the space.", "Our own script averages the atoms' charges, and gives any maximum of the density on a bond between two like atoms of a non-metal or metalloid to those atoms.", "Electrons between the atoms, as in an electride, count as an atom's unless the density has a maximum there.", "The values leave out spin–orbit coupling."], "caution": "The crystal's structure or ground state is in some doubt; see the notes after the results.", "values": {"mean_charges_e": {"La": 0.62, "Sn": -1.86}, "mean_basin_volumes_Å3": {"La": 28.9, "Sn": 41.8}}, "structure": {"cell": {"a": 5.047}, "sites": [["La", "3c", 0, 0.5, 0.5], ["Sn", "1a", 0, 0, 0]], "relaxed_in": "r²SCAN", "starting_structure": "a calculated one from the Materials Project"}, "ground_state": {"method": "r²SCAN", "program": "our DFT code", "energy_above_hull_meV_per_atom": 0, "magnetic_order": "ferromagnetic", "kind_of_order_is_decided_in_this_method": false}, "notes_on_the_results": {"notes": ["The remaining notes are on the crystal's structure and ground state.", "Learned potentials relaxed some other structures of this formula and put them higher, and DFT didn't calculate them, so one may still be lower.", "The magnetic order is undecided, since the lowest states are too close to rank with confidence. DFT often gives a metal weak moments that the real one lacks, so this one's may not be real."]}, "run_times": {"this_property": ["Our DFT code, r²SCAN single point with Bader charges (4 atoms, 13×13×13 k-mesh, spin-polarised): 24 s on 4 vCPUs (AMD EPYC)."]}}